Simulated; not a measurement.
{"formula": "GaNpCl4", "space_group": "R-3m", "property": "refractive index and optical absorption", "method": {"name": "r²SCAN+rVV10 by independent particles, moved to HSE06's gap, without excitons, local fields, phonons or spin–orbit coupling", "program": "dft", "known_error": "We have no test on magnets, and in our tests on 54 other crystals with direct gaps over 1.2 eV, it missed the refractive index measured below the gap by 3% on average."}, "notes": ["Spin–orbit coupling, which is left out, splits a partly filled f shell, and may change the gap and this spectrum markedly.", "The onsets share the error of HSE06's gap. We have no test on such magnets, and in our tests on four magnetic dioxides of actinides HSE06 missed the measured gap by 0.3 eV on average.", "The remaining notes are on the crystal's structure and ground state.", "A partly filled 5f shell has several states in r²SCAN, and a calculation can end in one that is up to 0.1 eV per atom above the lowest, with another gap and another ranking of the magnetic orders.", "The ground state's moments on neptunium are the spins alone, without the orbital moments that spin–orbit coupling brings. The real moments on neptunium, and their order, may be quite different, or they may vanish.", "r²SCAN puts the filled 5f levels of neptunium too high and the empty ones too low, so the real gap may be much wider than r²SCAN's, as it was by 1.5 to 2 eV in our tests of three dioxides.", "r²SCAN+rVV10 can choose the wrong magnetic order, or give one to a crystal that really has none."], "caution": "Some of these results are doubtful; see the notes after them.", "values": {"refractive_index_at_long_wavelengths": 1.92, "electronic_permittivity": 3.71, "refractive_index_at_589_nm": 1.97, "refractive_index_at_589_nm_by_polarisation": {"across c": 1.96, "along c": 1.99}, "birefringence_at_long_wavelengths": 0.026, "birefringence_at_589_nm": 0.027, "abbe_number": 28, "onset_of_direct_absorption_at_1_per_μm_eV": 3.67, "onset_above_band_gap_eV": 0.27, "onset_of_direct_absorption_at_10_per_μm_eV": 4.67, "direct_absorption_at_589_nm_per_μm": 0, "efficiency_of_an_ideal_solar_cell_0.5_μm_thick_by_direct_absorption_percent": 0.4}, "structure": {"cell": {"a": 4.887, "c": 23.773}, "sites": [["Ga", "3a", 0, 0, 0], ["Np", "3b", 0, 0, 0.5], ["Cl", "6c", 0, 0, 0.1364], ["Cl", "6c", 0, 0, 0.3848]], "relaxed_in": "r²SCAN+rVV10", "starting_structure": "a calculated one from the Alexandria database"}, "ground_state": {"method": "r²SCAN+rVV10", "program": "dft", "energy_above_hull_meV_per_atom": 126, "magnetic_order": "ferromagnetic", "kind_of_order_is_decided_in_this_method": false}, "notes_on_the_results": {"notes": ["Every transition is moved up by 1.76 eV, which makes the least direct gap 3.49 eV, as in HSE06. The band gap in HSE06 is 3.40 eV, and without phonons nothing is absorbed between the two. The calculated cell, of 12 atoms, is nearly 2 copies of a smaller one, whose bands it folds together, so the least direct gap here may be an indirect gap of that smaller cell.", "The transition across r²SCAN+rVV10's least direct gap is forbidden or nearly so: its Kane energy 2|p|²/m is under 0.01 eV. The first transition at that point whose mean Kane energy is 1 eV or more lies 2.80 eV higher.", "The polarisations' onsets lie close together: their spread, from where one reaches 1 per μm to where all do, is 0.02 eV.", "Up to 10 eV, the mean ε₂, smoothed by 0.1 eV, has peaks of 0.35 at 4.0 eV, 1.8 at 5.0 eV and 6.7 at 8.1 eV.", "The shift exceeds the gap that it corrects, so the strength of the absorption near the edge is uncertain. Where that absorption is strong, the index is uncertain too, even at long wavelengths. In a magnet one shift for all transitions is crude, and those within an ion's own shell, which colour many such crystals, are missing. With Np, spin–orbit coupling could lower the edge by anything from almost nothing to about 1.2 eV, and no value from this spectrum is corrected for that. If p, d or f levels of Np form a band edge, spin–orbit coupling mixes them, which can brighten a weak or forbidden transition, though not one that parity forbids. r²SCAN+rVV10 misplaces the f levels of Np, so the transitions from or to them are unreliable.", "The remaining notes are on the crystal's structure and ground state.", "The crystal's relaxation moved far from the starting structure.", "The crystal's relaxation began in space group C2/c with 12 atoms in the primitive cell, and ended within 0.03 Å of the higher symmetry of space group R-3m.", "The crystal's strongest bonds, judged by their lengths, formed layers before its relaxation, and now form a three-dimensional network.", "The magnetic order is undecided, since the lowest states are too close to rank with confidence."]}, "run_times": {"this_property": ["HSE06 single point with band energies, 2 runs (12 atoms, 30 k-points, bands at 6 k-points, spin-polarised): 2.8 to 19 min each on 16 vCPUs (AMD EPYC).", "PBEsol+U single point, 2 runs (12 atoms, 9 k-points, spin-polarised): 12 s to 2.1 min each on 4 vCPUs (Intel Xeon).", "PBEsol+U search for the lowest filling of the orbitals (12 atoms, 9 k-points, spin-polarised, light settings): 2.3 min on 4 vCPUs (Intel Xeon).", "r²SCAN+rVV10 single point with independent-particle optics, 2 runs (12 atoms, 128 k-points, spin-polarised): 7.8 min (1 k-point for the optics, 47 empty bands) and 14 min (83 empty bands, k·p interpolation between the k-points) on 16 vCPUs (Intel Xeon).", "Together these used 12 vCPU-hours."]}}